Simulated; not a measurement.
{"formula": "MgZr2Rh3", "space_group": "P4/mmm", "property": "orbital make-up of the electronic states", "method": {"name": "r²SCAN, with Löwdin's projections of the states", "program": "our DFT code", "known_error": "In our tests on 61 crystals, our DFT code and VASP agreed within 0.05 eV on a centre and 1 point on a share nine times in ten, but another choice of orbitals often changes a share by 10 to 60% of itself, and typically moves a centre by 0.1 eV, or by 0.3 for an early metal's d and 0.7 for a metal's p."}, "notes": ["Our DFT code projects the states on free atoms' orbitals, made orthogonal by Löwdin's method, and our own script averages over energy, so counts and shares are approximate.", "A shell's centre is the mean energy of the middle 80% of its filled states, over all its element's atoms, and its marks are the means around their 10% and 90% points. Its count includes its share of the bonds, so a formally empty shell has one too.", "Energies are from the Fermi level, and states are counted down to −12 eV, or −17 for Zr 4d. A shell may have gaps between its marks, so its centre is a mean and needn't be a level. Weight in a distant band can pull a mark far out, and the centre too.", "Densities of states are of both spins, and are converged to about 5%, except beside narrow peaks and in dips. Those at the Fermi level are averaged over about 0.1 eV, so beside a steep edge they take in its tail.", "The rest of the states lies in shells that aren't named, such as most elements' outer s, or in no orbital, as between the atoms. Most metals' empty p shells aren't projected on, so their neighbours' counts and shares take in part of that weight."], "values": {"filled_shells": {"Zr 4d": {"electrons_per_atom": 2.9, "centre_eV": -3.29, "lower_mark_eV": -4.8, "upper_mark_eV": -1.0}, "Rh 4d": {"electrons_per_atom": 8.4, "centre_eV": -3.12, "lower_mark_eV": -4.5, "upper_mark_eV": -1.7}}, "states_at_the_fermi_level_per_eV_per_atom": 0.52, "mean_states_per_eV_per_atom_in_ranges_from_the_fermi_level": {"−1.5 to 0 eV": 0.37, "−0.3 to 0 eV": 0.4, "0 to 0.3 eV": 0.63, "0 to 1.5 eV": 0.92}, "shares_at_the_fermi_level_percent": {"Rh 4d": 43, "Zr 4d": 34, "the rest": 23}, "states_at_the_fermi_level_per_eV_per_atom_of_its_element": {"Zr 4d": 0.53, "Rh 4d": 0.45}}, "structure": {"cell": {"a": 3.29, "c": 9.379}, "sites": [["Mg", "1a", 0, 0, 0], ["Zr", "2g", 0, 0, 0.324], ["Rh", "1d", 0.5, 0.5, 0.5], ["Rh", "2h", 0.5, 0.5, 0.17]], "relaxed_in": "r²SCAN", "starting_structure": "a calculated one from the Alexandria database"}, "ground_state": {"method": "r²SCAN", "program": "our DFT code", "energy_above_hull_meV_per_atom": 44, "magnetic_order": "none"}, "notes_on_the_results": {"notes": ["Within 1.5 eV of the Fermi level the density of states, per eV and atom and averaged over about 0.1 eV, is highest (1.08) at +0.50 eV. Within 1.5 eV of the Fermi level it is lowest (0.28) at −0.65 eV."]}, "run_times": {"this_property": ["Our DFT code, r²SCAN single point with density of states (6 atoms, 484 k-points, 2,800-point k-mesh for the density of states): 25 s on 4 vCPUs (AMD EPYC)."]}}